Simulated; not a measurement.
{"formula": "Fe2RuSi", "space_group": "F-43m", "property": "band gap", "method": {"name": "HSE06, without phonons or spin–orbit coupling", "program": "dft", "known_error": "In our tests HSE06 closed several narrow gaps, of up to 0.3 eV, and an optical one of 0.75 eV. A zero can also be false where the real crystal has a lower symmetry."}, "notes": ["The remaining notes are on the crystal's structure and ground state.", "r²SCAN puts the magnetic metals Cr, Fe and Co too low in energy beside many of their compounds, so one that has been made can seem unstable, most of all where that element is among its competing phases.", "r²SCAN can give a metal moments that are too large, or that the real one lacks, and can choose the wrong order."], "values": {"band_gap_eV": 0.0}, "structure": {"cell": {"a": 5.763}, "sites": [["Fe", "4a", 0, 0, 0], ["Fe", "4c", 0.25, 0.25, 0.25], ["Ru", "4b", 0.5, 0.5, 0.5], ["Si", "4d", 0.75, 0.75, 0.75]], "relaxed_in": "r²SCAN", "starting_structure": "a calculated one from the Open Quantum Materials Database"}, "ground_state": {"method": "r²SCAN", "program": "dft", "energy_above_hull_meV_per_atom": 33, "band_gap_eV": 0.0, "magnetic_order": "ferromagnetic"}, "notes_on_the_results": {"notes": ["Neither spin has a gap at the Fermi level in HSE06."]}, "run_times": {"this_property": ["HSE06 single point with band energies (4 atoms, 7×7×7 k-mesh, bands at 3 k-points, spin-polarised): 69 s on 16 vCPUs (AMD EPYC).", "HSE06 single point (4 atoms, 7×7×7 k-mesh, spin-polarised): 23 s on 16 vCPUs (AMD EPYC).", "Together these used 25 vCPU-minutes."]}}